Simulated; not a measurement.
{"formula": "Ca3MnFe2O8", "space_group": "P2_1", "property": "spontaneous polarisation and its reversal", "method": {"name": "r²SCAN+U (U = 1.7 eV on Mn and 2.5 eV on Fe), by the Berry phase along a path from a relaxed non-polar structure, at 0 K", "program": "The DFT code, with our own scripts for that structure, the path, the branch and the barrier", "known_error": "In our tests on 22 ferroelectric phases, the polarisation at 0 K was typically 28% from the one measured at finite temperature and usually too high, by half or more in all five with barriers under 5 meV per atom. At worst it was 6.6 times the measured one in SrBi₂Ta₂O₉ and 3.5 times in Sn₂P₂S₆, or 1.9 and 2.3 times other published values, which we took up only after seeing those misses. No measurement tests the barrier or the field."}, "notes": ["The polarisation is the change from the reference, a non-polar structure halfway to the reversed crystal, on the one branch that the Berry phase follows over 7 points of a path from there to the crystal, which are interpolated and not relaxed. It is the charge that this route carries, and one that moves other atoms, or turns whole molecules, can give another size or the opposite sign.", "The reference was relaxed with its symmetry held, and is given with its own axes, origin and order of sites.", "The shifts of the crystal's sites run from the reference to the crystal, and are measured from the mean of the O atoms.", "The reference is the top of the path. Another route could be easier.", "The ideal field comes from the path's steepest slope of the energy against the polarisation, with the whole crystal turning over at once. Real crystals switch at far lower fields, by moving the walls between domains, if they don't break down first.", "References were sought only in the cell of the crystal's magnetic order. An antipolar order that needs a larger cell wasn't tried, and could lie far lower, even below the crystal.", "The remaining notes are on the crystal's structure and ground state.", "In our tests on oxides, the gap in r²SCAN with a U missed measured ones by 0.5 eV on average, and was about as often too wide as too narrow.", "r²SCAN+U can choose the wrong magnetic order, or give one to a crystal that really has none."], "caution": "Some of these results are doubtful; see the notes after them.", "values": {"spontaneous_polarisation_μC_per_cm2": 24.0, "switching_barrier_upper_bound_meV_per_atom": 46.3, "polar_well_depth_upper_bound_meV_per_atom": 46.3, "ideal_switching_field_upper_bound_MV_per_cm": 42.3, "its_components_along_the_axes_μC_per_cm2": {"b": -24.0}, "quanta_between_branches_μC_per_cm2": {"b": 26.4}, "shifts_along_the_polarisation_Å": {"Ca1": 0.19, "Ca2": 0.18, "Ca3": -0.03, "Mn": 0.08, "Fe1": 0.08, "Fe2": 0.39, "O1": 0.01, "O2": 0.02, "O3": -0.05, "O4": -0.04, "O5": 0.14, "O6": -0.41, "O7": 0.16, "O8": 0.17}, "reference_band_gap_eV": 1.71, "reference_energy_above_the_crystal_meV_per_atom": 46.3, "reference_structure": {"space_group": "P2_1/m", "cell": {"a": 5.512, "b": 5.285, "c": 11.198, "beta": 90.1}, "sites": [["Ca", "2e", 0.2232, 0.25, 0.1938], ["Ca", "2e", 0.2226, 0.25, 0.8057], ["Ca", "2e", 0.2373, 0.25, 0.5007], ["Mn", "2e", 0.7401, 0.25, 0.3325], ["Fe", "2e", 0.6848, 0.25, 0.0017], ["Fe", "2e", 0.7404, 0.25, 0.6653], ["O", "2e", 0.3497, 0.25, 0.9999], ["O", "2e", 0.6731, 0.25, 0.4944], ["O", "2e", 0.8141, 0.25, 0.1539], ["O", "2e", 0.8158, 0.25, 0.8521], ["O", "4f", 0.0084, 0.504, 0.648], ["O", "4f", 0.4953, 0.5046, 0.697]]}}, "structure": {"cell": {"a": 5.489, "b": 5.374, "c": 11.067, "beta": 90.14}, "sites": [["Ca", "2a", 0.2247, -0.0018, 0.1914], ["Ca", "2a", 0.2244, 0, 0.8079], ["Ca", "2a", 0.2355, 0.0407, 0.5001], ["Mn", "2a", 0.2595, 0.5189, 0.6691], ["Fe", "2a", 0.2594, 0.5187, 0.3328], ["Fe", "2a", 0.3166, 0.4618, 0.9985], ["O", "2a", 0.0031, 0.7857, 0.3516], ["O", "2a", 0.0208, 0.7766, 0.6473], ["O", "2a", 0.1792, 0.5439, 0.1452], ["O", "2a", 0.1818, 0.5413, 0.8486], ["O", "2a", 0.329, 0.5089, 0.5053], ["O", "2a", 0.3688, 0.1107, 0.0002], ["O", "2a", 0.4797, 0.2594, 0.6999], ["O", "2a", 0.4882, 0.2487, 0.301]], "relaxed_in": "r²SCAN+U (U = 1.7 eV on Mn and 2.5 eV on Fe)", "starting_structure": "a guess, made by putting other elements into another crystal's structure, and relaxing or resizing it with learned potentials"}, "ground_state": {"method": "r²SCAN+U", "program": "dft", "energy_above_hull_meV_per_atom": 0, "magnetic_order": "antiferromagnetic"}, "notes_on_the_results": {"notes": ["The path has a gap at every point that was calculated.", "The search went on to far references, which take a large shear, or a shift of over 1.2 Å for some atom or 0.56 Å as a root mean square, but any that DFT was given couldn't be relaxed, or changed too far as it relaxed."]}, "run_times": {"this_property": ["r²SCAN+U relaxation, 3 runs (56 atoms, 16 k-points, spin-polarised): from 30 s (2 steps) to 8.4 min (34 steps) on 16 vCPUs (Intel Xeon), summing to 9.6 min.", "r²SCAN+U single point, 2 runs (56 atoms, 72 k-points, spin-polarised): 46 to 99 s each on 16 vCPUs (Intel Xeon).", "r²SCAN+U single point with band energies, 3 runs (56 atoms, 72 k-points, spin-polarised): from 66 s (bands at 32 k-points) to 3.5 min (bands at 60 k-points) on 16 vCPUs (Intel Xeon), summing to 6.4 min.", "r²SCAN+U single point with Berry-phase polarisation, 7 runs (56 atoms, 45 k-points, spin-polarised): 39 s to 2.6 min each on 16 vCPUs (Intel Xeon), summing to 14 min.", "Together these used 8.5 vCPU-hours."]}}